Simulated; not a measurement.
{"formula": "Dy5Co2B6", "space_group": "R-3m", "property": "orbital make-up of the electronic states", "method": {"name": "r²SCAN, with Löwdin's projections of the states", "program": "our DFT code", "known_error": "In our tests on 61 crystals, our DFT code and VASP agreed within 0.05 eV on a centre and 1 point on a share nine times in ten, but another choice of orbitals often changes a share by 10 to 60% of itself, and typically moves a centre by 0.1 eV, or by 0.3 for an early metal's d and 0.7 for a metal's p."}, "notes": ["Our DFT code projects the states on free atoms' orbitals, made orthogonal by Löwdin's method, and our own script averages over energy, so counts and shares are approximate.", "A shell's centre is the mean energy of the middle 80% of its filled states, over all its element's atoms, and its marks are the means around their 10% and 90% points. Its count includes its share of the bonds, so a formally empty shell has one too.", "Energies are from the Fermi level, and states are counted down to −12 eV, or −17 for Dy 5d and B 2p. A shell may have gaps between its marks, so its centre is a mean and needn't be a level. Weight in a distant band can pull a mark far out, and the centre too.", "Densities of states are of both spins, and are converged to about 5%, except beside narrow peaks and in dips. Those at the Fermi level are averaged over about 0.1 eV, so beside a steep edge they take in its tail.", "The rest of the states lies in shells that aren't named, such as most elements' outer s, or in no orbital, as between the atoms. Most metals' empty p shells aren't projected on, so their neighbours' counts and shares take in part of that weight.", "The d shell of Dy is wide enough to take in part of the neighbours' states, so its weight in the filled states and at the Fermi level can be too high.", "The remaining notes are on the crystal's structure and ground state.", "Dy is calculated as trivalent, with its 4f electrons held in the core, so their moment and levels are left out. Its PAW file is pslibrary's, regenerated with an added f projector that was set by agreement with VASP."], "structure": {"cell": {"a": 5.369, "c": 23.244}, "sites": [["Dy", "3a", 0, 0, 0], ["Dy", "6c", 0, 0, 0.2514], ["Dy", "6c", 0, 0, 0.4161], ["Co", "6c", 0, 0, 0.1202], ["B", "18g", 0.3319, 0, 0.5]], "relaxed_in": "r²SCAN", "starting_structure": "a calculated one from the Materials Project"}, "values": {"filled_shells": {"Dy 5d": {"electrons_per_atom": 2.1, "centre_eV": -1.9, "lower_mark_eV": -6.4, "upper_mark_eV": -0.5}, "Co 3d": {"electrons_per_atom": 7.8, "centre_eV": -2.05, "lower_mark_eV": -4.6, "upper_mark_eV": -0.9}, "B 2p": {"electrons_per_atom": 2.5, "centre_eV": -4.69, "lower_mark_eV": -9.3, "upper_mark_eV": -1.5}}, "states_at_the_fermi_level_per_eV_per_atom": 0.32, "mean_states_per_eV_per_atom_in_ranges_from_the_fermi_level": {"−1.5 to 0 eV": 0.66, "−0.3 to 0 eV": 0.3, "0 to 0.3 eV": 0.36, "0 to 1.5 eV": 0.38}, "shares_at_the_fermi_level_percent": {"Dy 5d": 58, "Co 3d": 20, "B 2p": 11, "the rest": 11}, "states_at_the_fermi_level_per_eV_per_atom_of_its_element": {"Dy 5d": 0.48, "Co 3d": 0.42, "B 2p": 0.078}}, "ground_state": {"method": "r²SCAN", "program": "our DFT code", "energy_above_hull_meV_per_atom": 0, "magnetic_order_without_4f_moments": "none"}, "notes_on_the_results": {"notes": ["Within 1.5 eV of the Fermi level the density of states, per eV and atom and averaged over about 0.1 eV, is highest (1.33) at −1.10 eV. It stays above half of that from −1.93 to −0.88 eV, which reaches beyond those 1.5 eV. Within 1.5 eV of the Fermi level it is lowest (0.077) at +0.80 eV."]}, "run_times": {"this_property": ["Our DFT code, r²SCAN single point with density of states (13 atoms, 8×8×8 k-mesh, 15×15×15 k-mesh for the density of states): 36 s on 16 vCPUs (AMD EPYC)."]}}